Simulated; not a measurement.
{"formula": "CaB12Cl12", "space_group": "C2/c", "property": "electric field gradients and quadrupole couplings", "method": {"name": "r²SCAN+rVV10", "program": "dft", "known_error": "In our tests on 74 crystals, 83 quadrupole couplings of various elements lay typically 10% from the measured ones, and within 25% four times in five, though small ones can be far off."}, "notes": ["The gradients are for atoms at rest. Vzz is the tensor's principal value of largest size. A coupling is the size of eQVzz/h, for the isotope's tabulated quadrupole moment Q (Stone, IAEA, INDC(NDS)-0833, 2021). A site's number counts its element's sites in the structure's order.", "The remaining notes are on the crystal's structure and ground state.", "The gap in r²SCAN+rVV10 is typically 20 to 30% too narrow, by our tests."], "structure": {"cell": {"a": 8.547, "b": 15.82, "c": 14.619, "beta": 91.67}, "sites": [["Ca", "4e", 0, 0.1752, 0.25], ["B", "8f", 0.0312, 0.1611, 0.8658], ["B", "8f", 0.0673, 0.0703, 0.7968], ["B", "8f", 0.0687, 0.2522, 0.7967], ["B", "8f", 0.126, 0.2167, 0.6876], ["B", "8f", 0.1291, 0.1045, 0.6867], ["B", "8f", 0.1876, 0.1611, 0.7882], ["Cl", "8f", 0.0699, 0.1611, 0.9858], ["Cl", "8f", 0.1164, 0.3321, 0.1647], ["Cl", "8f", 0.1357, 0.0284, 0.3448], ["Cl", "8f", 0.1543, 0.348, 0.8399], ["Cl", "8f", 0.2363, 0.2251, 0.3795], ["Cl", "8f", 0.239, 0.4528, 0.3811]], "relaxed_in": "r²SCAN+rVV10", "starting_structure": "a guess, made by putting other elements into another crystal's structure, and relaxing or resizing it with learned potentials"}, "values": {"sites": {"Ca": {"Vzz_1e21_V_per_m2": 2.87, "asymmetry": 0.13, "isotope": "43Ca", "quadrupole_coupling_size_MHz": 2.83, "highest_NQR_line_MHz": 0.606}, "B1": {"Vzz_1e21_V_per_m2": 0.56, "asymmetry": 0.19, "isotope": "11B", "quadrupole_coupling_size_MHz": 0.551, "highest_NQR_line_MHz": 0.277}, "B2": {"Vzz_1e21_V_per_m2": 0.96, "asymmetry": 0.06, "isotope": "11B", "quadrupole_coupling_size_MHz": 0.944, "highest_NQR_line_MHz": 0.472}, "B3": {"Vzz_1e21_V_per_m2": 0.71, "asymmetry": 0.18, "isotope": "11B", "quadrupole_coupling_size_MHz": 0.699, "highest_NQR_line_MHz": 0.352}, "B4": {"Vzz_1e21_V_per_m2": 1.05, "asymmetry": 0.11, "isotope": "11B", "quadrupole_coupling_size_MHz": 1.03, "highest_NQR_line_MHz": 0.517}, "B5": {"Vzz_1e21_V_per_m2": 0.46, "asymmetry": 0.1, "isotope": "11B", "quadrupole_coupling_size_MHz": 0.453, "highest_NQR_line_MHz": 0.227}, "B6": {"Vzz_1e21_V_per_m2": 0.87, "asymmetry": 0.14, "isotope": "11B", "quadrupole_coupling_size_MHz": 0.854, "highest_NQR_line_MHz": 0.428}, "Cl1": {"Vzz_1e21_V_per_m2": 25.1, "asymmetry": 0.03, "Vzz_axis": "towards a neighbouring B", "isotope": "35Cl", "quadrupole_coupling_size_MHz": 49.6, "highest_NQR_line_MHz": 24.8}, "Cl2": {"Vzz_1e21_V_per_m2": 22.9, "asymmetry": 0.37, "Vzz_axis": "towards a neighbouring B", "isotope": "35Cl", "quadrupole_coupling_size_MHz": 45.2, "highest_NQR_line_MHz": 23.1}, "Cl3": {"Vzz_1e21_V_per_m2": 22.4, "asymmetry": 0.28, "Vzz_axis": "towards a neighbouring B", "isotope": "35Cl", "quadrupole_coupling_size_MHz": 44.3, "highest_NQR_line_MHz": 22.4}, "Cl4": {"Vzz_1e21_V_per_m2": 23.2, "asymmetry": 0.29, "Vzz_axis": "towards a neighbouring B", "isotope": "35Cl", "quadrupole_coupling_size_MHz": 45.9, "highest_NQR_line_MHz": 23.3}, "Cl5": {"Vzz_1e21_V_per_m2": 22.1, "asymmetry": 0.32, "Vzz_axis": "towards a neighbouring B", "isotope": "35Cl", "quadrupole_coupling_size_MHz": 43.7, "highest_NQR_line_MHz": 22.2}, "Cl6": {"Vzz_1e21_V_per_m2": 24.9, "asymmetry": 0.05, "Vzz_axis": "towards a neighbouring B", "isotope": "35Cl", "quadrupole_coupling_size_MHz": 49.2, "highest_NQR_line_MHz": 24.6}}}, "ground_state": {"method": "r²SCAN+rVV10", "program": "dft", "energy_above_hull_meV_per_atom": 0, "magnetic_order": "none"}, "notes_on_the_results": {"notes": ["By Löwdin's projections, Cl1's p orbital along the axis of Vzz holds 1.45 electrons, and the two across it 1.91 each on average; Cl4's p orbital along the axis of Vzz holds 1.44 electrons, and the two across it 1.90 each on average; Cl6's p orbital along the axis of Vzz holds 1.44 electrons, and the two across it 1.91 each on average. These counts move charge from anions to cations, so they compare only between sites with like neighbours, and to about 0.03 electron. In our tests such counts followed large changes of a gradient, but not always those of about 10%.", "The remaining notes are on the crystal's structure and ground state.", "The crystal's relaxation began in space group Cc with 50 atoms in the primitive cell, and ended within 0.03 Å of the higher symmetry of space group C2/c."]}, "run_times": {"this_property": ["r²SCAN+rVV10 single point with electric field gradients (50 atoms, 48 k-points): 51 s on 16 vCPUs (Intel Xeon).", "r²SCAN+rVV10 single point (50 atoms, 48 k-points): 75 s on 16 vCPUs (Intel Xeon).", "Together these used 34 vCPU-minutes."]}}